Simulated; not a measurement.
{"formula": "Hf3SiO8", "space_group": "P-43m", "property": "phonon spectrum", "method": {"name": "harmonic phonons by finite displacements in r²SCAN", "program": "The DFT code for the forces and phonopy 4.13 for the interpolation, with our own scripts for the force constants and sums", "known_error": "In our tests of r²SCAN on insulators without moments, the highest optical frequency at Γ, without any longitudinal shift, was typically 1.3% from the measured one (91 crystals) and the entropy at 298 K 1.2% (62), with nine in ten within about 6 and 4%, but one soft polar mode was 30% too low."}, "notes": ["The force constants are from frozen waves at 5 distinct wavevectors, on a superlattice that is at least 14 Å across.", "The LO–TO splitting is from Born charges and ε∞ found by perturbation theory with r²SCAN.", "The optical frequencies at Γ are without the shift of the longitudinal modes.", "The sums over the modes are given whether or not the crystal survives to each temperature, and leave out anharmonicity and thermal expansion.", "An instability between the calculated wavevectors could be missed, as could a weak one to a uniform strain.", "The Debye temperature is that of a Debye spectrum with the same mean frequency, and can lie far from the usual one, which rests on the sound waves.", "The dispersion's lines are in the reciprocal axes of the conventional cell, and run from Γ up to the wave that doubles the primitive cell. A point with * is interpolated, which is least sure for the lowest branches, and can make a real mode imaginary. At ζ = 0 the longitudinal modes have their shift for that direction.", "The values leave out spin–orbit coupling.", "The remaining notes are on the crystal's structure and ground state.", "The gap in r²SCAN is typically 20 to 30% too narrow, by our tests."], "structure": {"cell": {"a": 4.998}, "sites": [["Hf", "3c", 0, 0.5, 0.5], ["Si", "1a", 0, 0, 0], ["O", "4e", 0.193, 0.193, 0.193], ["O", "4e", 0.6957, 0.6957, 0.6957]], "relaxed_in": "r²SCAN", "starting_structure": "a calculated one from the Alexandria database"}, "values": {"has_imaginary_modes": false, "highest_frequency_cm-1": 900, "optical_frequencies_at_gamma_cm-1": [85, 85, 85, 199, 199, 199, 257, 257, 257, 290, 290, 290, 319, 319, 319, 340, 340, 470, 547, 547, 547, 566, 566, 566, 580, 580, 580, 719, 719, 799, 829, 829, 829], "highest_longitudinal_frequency_at_gamma_cm-1": 894, "frequencies_at_zone_boundary_cm-1": {"X": [68, 68, 100, 115, 115, 175, 194, 206, 206, 239, 239, 248, 287, 296, 296, 348, 348, 356, 384, 394, 407, 533, 533, 560, 563, 563, 581, 581, 597, 671, 703, 723, 809, 827, 827, 900], "M": [88, 110, 120, 120, 151, 151, 166, 203, 213, 250, 250, 251, 320, 320, 329, 329, 337, 361, 409, 419, 424, 532, 532, 552, 562, 574, 598, 598, 600, 648, 648, 676, 801, 837, 866, 866], "R": [90, 90, 90, 112, 112, 178, 178, 178, 254, 254, 254, 282, 329, 329, 329, 343, 343, 343, 415, 415, 481, 568, 568, 568, 572, 572, 572, 574, 574, 646, 646, 646, 794, 849, 849, 849]}, "dispersion_cm-1": {"(ζ, 0, 0)": {"ζ = 0": [0, 0, 0, 85, 85, 85, 199, 199, 221, 257, 257, 290, 290, 290, 318, 319, 319, 340, 340, 353, 470, 547, 547, 547, 566, 566, 566, 580, 580, 719, 719, 723, 799, 829, 829, 894], "ζ = 1/4*": [45, 45, 92, 102, 102, 107, 200, 200, 211, 251, 251, 266, 296, 296, 308, 330, 330, 341, 351, 386, 443, 542, 542, 556, 563, 563, 580, 580, 581, 689, 711, 730, 804, 828, 828, 896], "ζ = 1/2": [68, 68, 100, 115, 115, 175, 194, 206, 206, 239, 239, 248, 287, 296, 296, 348, 348, 356, 384, 394, 407, 533, 533, 560, 563, 563, 581, 581, 597, 671, 703, 723, 809, 827, 827, 900]}, "(ζ, ζ, 0)": {"ζ = 0": [0, 0, 0, 85, 85, 85, 199, 199, 221, 257, 257, 290, 290, 290, 318, 319, 319, 340, 340, 353, 470, 547, 547, 547, 566, 566, 566, 580, 580, 719, 719, 723, 799, 829, 829, 894], "ζ = 1/4*": [73, 77, 94, 109, 115, 144, 174, 200, 221, 239, 244, 286, 294, 296, 315, 326, 326, 367, 380, 385, 433, 537, 540, 557, 560, 571, 581, 586, 590, 681, 688, 705, 803, 830, 850, 883], "ζ = 1/2": [88, 110, 120, 120, 151, 151, 166, 203, 213, 250, 250, 251, 320, 320, 329, 329, 337, 361, 409, 419, 424, 532, 532, 552, 562, 574, 598, 598, 600, 648, 648, 676, 801, 837, 866, 866]}, "(ζ, ζ, ζ)": {"ζ = 0": [0, 0, 0, 85, 85, 85, 199, 199, 221, 257, 257, 290, 290, 290, 318, 319, 319, 340, 340, 353, 470, 547, 547, 547, 566, 566, 566, 580, 580, 719, 719, 723, 799, 829, 829, 894], "ζ = 1/4": [78, 78, 87, 136, 136, 158, 171, 171, 236, 236, 246, 284, 304, 304, 310, 334, 334, 369, 388, 388, 447, 536, 536, 566, 567, 572, 572, 589, 589, 666, 684, 684, 802, 844, 844, 877], "ζ = 1/2": [90, 90, 90, 112, 112, 178, 178, 178, 254, 254, 254, 282, 329, 329, 329, 343, 343, 343, 415, 415, 481, 568, 568, 568, 572, 572, 572, 574, 574, 646, 646, 646, 794, 849, 849, 849]}}, "density_of_states": {"bin_width_cm-1": 50, "percent_of_modes": [0, 7, 7, 7, 7, 6, 12, 6, 4, 1, 5, 17, 1, 6, 2, 0, 6, 4]}, "mean_frequency_cm-1": 420, "mean_frequency_by_element_cm-1": {"Hf": 164, "Si": 533, "O": 502}, "debye_temperature_of_the_mean_frequency_K": 806, "widest_gap_cm-1": 64, "branch_groups": [{"branches": 21, "range_cm-1": [0, 481], "kinetic_energy_percent": {"O": 51, "Hf": 42}}, {"branches": 8, "range_cm-1": [530, 600], "kinetic_energy_percent": {"O": 92}}, {"branches": 3, "range_cm-1": [645, 730], "kinetic_energy_percent": {"O": 95}}, {"branches": 1, "range_cm-1": [794, 809], "kinetic_energy_percent": {"O": 99}}, {"branches": 3, "range_cm-1": [827, 900], "kinetic_energy_percent": {"O": 68, "Si": 32}}], "zero_point_energy_meV_per_atom": 78.1, "vibrational_free_energy_meV_per_atom": {"50 K": 78, "100 K": 77, "200 K": 69, "298 K": 55, "600 K": -21, "1000 K": -177}, "vibrational_entropy_J_per_K_mol_atoms": {"50 K": 1.0, "100 K": 3.9, "200 K": 10.6, "298 K": 16.8, "600 K": 31.0, "1000 K": 43.0}, "isochoric_heat_capacity_J_per_K_mol_atoms": {"50 K": 2.4, "100 K": 6.4, "200 K": 13.3, "298 K": 17.5, "600 K": 22.5, "1000 K": 24.0}, "isochoric_specific_heat_at_298_K_J_per_g_K": 0.304, "mean_on_site_force_constant_N_per_m": {"Hf": 383, "Si": 573, "O": 273}, "rms_displacement_along_one_axis_at_298_K_Å": {"Hf": 0.056, "Si": 0.056, "O": 0.069}, "rms_displacement_along_one_axis_at_0_K_Å": {"Hf": 0.027, "Si": 0.039, "O": 0.051}}, "ground_state": {"method": "r²SCAN", "program": "dft", "energy_above_hull_meV_per_atom": 69, "magnetic_order": "none"}, "notes_on_the_results": {"notes": ["The zone's boundary is listed only where a wave doubles the cell. The softest mode there has 87% of its kinetic energy on Hf and 10% on O, and moves the atoms mostly across the wavevector. Hf moves furthest."]}, "run_times": {"this_property": ["r²SCAN single point, 7 runs (12 atoms, 128 k-points): 9 to 23 s each on 4 vCPUs (Intel Xeon), summing to 2.3 min.", "r²SCAN single point, 24 runs: from 11 s (24 atoms, 64 k-points) to 32 s (48 atoms, 32 k-points) on 16 vCPUs, summing to 7.2 min.", "r²SCAN DFPT permittivity and Born charges with their ground state (12 atoms, 5×5×5 k-mesh, further k-points of its own for the field's response): 7 s on 4 vCPUs (AMD EPYC).", "phonopy, phonon spectrum and thermal properties from given force constants (12 atoms): 2 s on 4 vCPUs (AMD EPYC).", "phonopy, phonon density of states from given force constants (12 atoms): 2 s on 4 vCPUs (AMD EPYC).", "phonopy, phonon dispersion from given force constants (12 atoms): 2 s on 4 vCPUs (AMD EPYC).", "Together these used 2.1 vCPU-hours."]}}